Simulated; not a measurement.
{"formula": "TlNiAlF6", "space_group": "P312", "property": "refractive index and optical absorption", "method": {"name": "r²SCAN+U by independent particles, moved to HSE06's gap, without excitons, local fields, phonons or spin–orbit coupling", "program": "dft", "known_error": "We have no test on magnets, and in our tests on 54 other crystals with direct gaps over 1.2 eV, it missed the refractive index measured below the gap by 3% on average."}, "notes": ["In a magnet one shift for all transitions is crude, and those within an ion's own shell, which colour many such crystals, are missing. If p, d or f levels of Tl form a band edge, spin–orbit coupling mixes them, which can brighten a weak or forbidden transition, though not one that parity forbids.", "The onsets share the error of HSE06's gap. In our tests on 44 magnetic insulators of 3d metals, HSE06 missed the measured gap, mostly an edge of absorption, by 0.7 eV on average, and was usually too wide.", "Coordinates of k are in the reciprocal axes of the conventional cell.", "The remaining notes are on the crystal's structure and ground state.", "In our tests on five chlorides and bromides, the gap in r²SCAN with a U was up to 1.5 eV too narrow. We have tested no fluoride, whose gap may be several eV too narrow.", "r²SCAN+U can choose the wrong magnetic order, or give one to a crystal that really has none."], "caution": "The crystal's structure or ground state is in some doubt; see the notes after the results.", "values": {"refractive_index_at_long_wavelengths": 1.53, "electronic_permittivity": 2.34, "refractive_index_at_589_nm": 1.55, "refractive_index_at_589_nm_by_polarisation": {"across c": 1.55, "along c": 1.54}, "birefringence_at_long_wavelengths": 0.007, "birefringence_at_589_nm": 0.009, "abbe_number": 49, "onset_of_direct_absorption_at_1_per_μm_eV": 6.01, "onset_above_band_gap_eV": 0.2, "onset_of_direct_absorption_at_10_per_μm_eV": 6.65, "direct_absorption_at_589_nm_per_μm": 0, "efficiency_of_an_ideal_solar_cell_0.5_μm_thick_by_direct_absorption_percent": 0.0}, "structure": {"cell": {"a": 5.124, "c": 6.088}, "sites": [["Tl", "1a", 0, 0, 0], ["Ni", "1d", "1/3", "2/3", 0.5], ["Al", "1f", "2/3", "1/3", 0.5], ["F", "6l", 0.3892, 0.0283, 0.6693]], "relaxed_in": "r²SCAN+U (U = 2.4 eV on Ni)", "starting_structure": "a calculated one from the Alexandria database"}, "ground_state": {"method": "r²SCAN+U", "program": "dft", "energy_above_hull_meV_per_atom": 37, "magnetic_order": "ferromagnetic", "kind_of_order_is_decided_in_this_method": false}, "notes_on_the_results": {"notes": ["Every transition is moved up by 0.97 eV, which makes the least direct gap 6.01 eV, as in HSE06. The band gap in HSE06 is 5.81 eV, and without a phonon or the flip of a spin nothing is absorbed between the two.", "The transition across r²SCAN+U's least direct gap, at a point near k = (0.66, −0.31, 0.12), is weak: its Kane energy 2|p|²/m is 0.08 eV, as a mean over polarisations (0.11 across c and 0.00 along c). The first transition at that point whose mean Kane energy is 1 eV or more lies 0.81 eV higher.", "The polarisations' onsets lie close together: their spread, from where one reaches 1 per μm to where all do, is 0.02 eV.", "Up to 13 eV, the mean ε₂, smoothed by 0.1 eV, has peaks of 0.25 at 6.2 eV and 2.9 at 9.3 eV.", "The remaining notes are on the crystal's structure and ground state.", "The crystal lies 37 meV per atom above another structure of this formula, one built by analogy with a form of CsNiAlF₆, in space group Imma.", "The magnetic order is undecided, since the lowest states are too close to rank with confidence.", "The gap depends on the order: in r²SCAN+U and on the same k-points, another state, with opposed spins and no net moment, has a gap that is 0.16 eV wider."]}, "run_times": {"this_property": ["HSE06 single point with band energies (9 atoms, 48 k-points, bands at 5 k-points, spin-polarised): 56 s on 16 vCPUs (Intel Xeon).", "r²SCAN+U single point with independent-particle optics (9 atoms, 384 k-points, 74 bands, k·p interpolation between the k-points, spin-polarised): 1.9 min on 4 vCPUs (Intel Xeon).", "r²SCAN+U single point with independent-particle optics (9 atoms, 384 k-points, 1 k-point for the optics, 24 empty bands, spin-polarised): 82 s on 4 vCPUs (Intel Xeon).", "Together these used 28 vCPU-minutes."]}}